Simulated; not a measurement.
{"formula": "Li4SrP2", "space_group": "R-3m", "property": "orbital make-up of the electronic states", "method": {"name": "r²SCAN, with Löwdin's projections of the states", "program": "our DFT code", "known_error": "In our tests on 61 crystals, our DFT code and VASP agreed within 0.05 eV on a centre and 1 point on a share nine times in ten, but another choice of orbitals often changes a share by 10 to 60% of itself, and typically moves a centre by 0.1 eV, or by 0.3 for an early metal's d and 0.7 for a metal's p."}, "notes": ["Our DFT code projects the states on free atoms' orbitals, made orthogonal by Löwdin's method, and our own script averages over energy, so counts and shares are approximate.", "A shell's centre is the mean energy of the middle 80% of its filled states, over all its element's atoms, and its marks are the means around their 10% and 90% points. Its count includes its share of the bonds, so a formally empty shell has one too.", "Energies are from the valence-band top, and states are counted down to −17 eV. A shell may have gaps between its marks, so its centre is a mean and needn't be a level. Weight in a distant band can pull a mark far out, and the centre too.", "The shares of the highest filled and the lowest empty state are means over any states that are degenerate with them. Those within 0.3 eV can differ, since a flatter band nearby can outweigh that state.", "The empty d shell of Sr is projected on for the shares, and not for the counts.", "The d shell of Sr is wide enough to take in part of the neighbours' states, so its weight in the filled states can be too high.", "The remaining notes are on the crystal's structure and ground state.", "The gap in r²SCAN is typically 20 to 30% too narrow, by our tests."], "caution": "Some of these results are doubtful; see the notes after them.", "structure": {"cell": {"a": 4.284, "c": 23.526}, "sites": [["Li", "6c", 0, 0, 0.1377], ["Li", "6c", 0, 0, 0.4298], ["Sr", "3a", 0, 0, 0], ["P", "6c", 0, 0, 0.2458]], "relaxed_in": "r²SCAN", "starting_structure": "a calculated one from the Materials Project"}, "values": {"filled_shells": {"P 3p": {"electrons_per_atom": 4.9, "centre_eV": -1.48, "lower_mark_eV": -2.6, "upper_mark_eV": -0.7}}, "shares_within_0.3_eV_of_the_valence_band_top_percent": {"P 3p": 93, "Sr 4d": 3, "the rest": 4}, "shares_within_0.3_eV_of_the_conduction_band_bottom_percent": {"Sr 4d": 54, "P 3p": 2, "the rest": 44}, "shares_of_the_highest_filled_state_percent": {"P 3p": 97, "the rest": 3}, "shares_of_the_lowest_empty_state_percent": {"Sr 4d": 56, "the rest": 44}}, "ground_state": {"method": "r²SCAN", "program": "our DFT code", "energy_above_hull_meV_per_atom": 0, "magnetic_order": "none"}, "notes_on_the_results": {"notes": ["The rest of the states lies in shells that aren't named, such as most elements' outer s, or in no orbital, as between the atoms. At the conduction-band bottom it is so large that the named shells are a poor description. Most metals' empty p shells aren't projected on, so their neighbours' counts and shares take in part of that weight."]}, "run_times": {"this_property": ["Our DFT code, r²SCAN single point with density of states, 2 runs (7 atoms, 7×7×7 k-mesh, 15×15×15 k-mesh for the density of states): 7 to 8 s each on 16 vCPUs (AMD EPYC).", "Of these, the runs added for the analysis of the shells (methods run: r²SCAN) used 1.9 vCPU-minutes.", "Of these, the runs added for the analysis of the band edges (methods run: r²SCAN) used 2.1 vCPU-minutes.", "A calculation may also rest on runs that weren't added for it."]}}